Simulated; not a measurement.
{"material": "amorphous Ga₂Ge₂O₇ on monolayer WSe₂", "family": "amorphous insulators on monolayer channels", "design": {"channel": "WSe2", "host": "Ga", "guest": "Ge", "share": 0.5, "nitrogen": 0}, "what": "one periodic stack of amorphous Ga₂Ge₂O₇ and monolayer WSe₂, with two interfaces", "formula": "Ga26W12Ge26H8O95Se24", "method": "A stack is periodic, with one perfect trigonal prismatic sheet of 12 formula units between the two faces of a film of the insulator. The film was melted and quenched alone by the learned potential PET-MAD, with every mass set to 25 u, and four hydrogens on each face, which extra anions balance (two H₂O in an oxide). Restraints kept it within 21 Å, the anions apart, and each hydrogen on an anion near its face. That potential, with D3's dispersion, laid the sheet on the film and set the stack's height. Then r²SCAN+rVV10 relaxed its atoms for up to about eight steps at Γ, and r²SCAN at one other k-point lined up the sheet and the film's middle by the potentials at their atoms. The insulator's edges are medians over 6 cells of the glass alone, which PET-MAD quenched and r²SCAN relaxed. They are from PBE0 with 1/ε∞ of exact exchange, in one snapshot of PET-MAD's zero-point and 300 K vibrations. The sheet is cut from the 2H crystal, as r²SCAN+rVV10 relaxes that. Its edges are the free sheet's in HSE06, each moved as spin–orbit coupling moves r²SCAN's. The code is our DFT code, but for the crystal, the spin–orbit shifts and the glass's ε∞, which are VASP's.", "check_against_measurements": {"summary": "This method failed its check, against 20 barriers for holes by photoemission on MoS₂ and WS₂ of one or more layers. A change of insulator was 1.31 eV off (root mean square), where 0.5 was allowed and predicting no change gives 1.28. The values were 1.0 eV off, and the worst, one each of TiO₂ and ZnO, 2.5 eV. Three changes of channel on silica were 0.95 eV off, against 0.57. Six conduction edges by internal photoemission were from 0.4 eV too low to 1.4 eV too high. These figures are from before hydrogen was tethered to the anions in the melt. The channel's gap, which the barrier for electrons subtracts, is unchecked, as are the density, the permittivity and the bonds.", "properties": {}}, "caveats": ["The barriers rest on the dipoles of the film's faces, which the potential and the assumed amount of hydrogen set, and the standard errors leave that out. The potential feels no long-range field, and nothing keeps a film unpolarised. So a stack's barriers are for the film's middle, between faces whose own can differ by 2 eV. An insulator that is grown on a sheet may meet it quite differently, and its screening of the sheet's gap isn't included.", "A stack has a gap if r²SCAN gives it over 0.3 eV at its one k-point. The others are averaged in, and the mean is unsound if they are the majority.", "By our own rule, a cell is partly crystallised if its cations' strongest Bragg peak is over half a perfect crystal's. Glassy ones have 0.15 to 0.4 of it, and some lie between.", "The hybrid's gaps of these glasses can miss those of real films by about 2 eV either way. Silica's is 9.9 eV against a measured 8.9 (Afanas'ev and Stesmans, 2000).", "The quick quench leaves defects in some films, such as molecules of water, or silicon with under four anions."], "this_stack": {"electron_barrier_ev": -0.732, "hole_barrier_ev": 4.671, "r2scan_gap_at_one_k_point_ev": 0.562}, "mean_of_all_stacks": {"electron_barrier_ev": -0.627, "hole_barrier_ev": 4.566, "percent_with_a_gap": 93.75}, "partly_crystallised": false, "strongest_bragg_peak_of_the_cations": 0.171, "closest_pair_across_without_hydrogen": {"atoms": "Se–O", "angstrom": 2.98}, "hydrogens_on_no_anion": 0, "oxygens_with_two_or_more_hydrogens": 1, "quench_ps": 15.0, "structure_from_learned_potential": {"lattice_angstrom": [[11.424, 0.0, 0.0], [-5.712, 9.894, 0.0], [0.0, 0.0, 28.012]], "sites_fractional": [["W", 0.1541, 0.6512, 0.0598], ["Se", 0.8202, 0.3163, 0.9998], ["Se", 0.8199, 0.3155, 0.1181], ["W", 0.3205, 0.9839, 0.0598], ["Se", 0.9878, 0.6512, 0.0005], ["Se", 0.9864, 0.6488, 0.1194], ["W", 0.1545, 0.1504, 0.0597], ["Se", 0.8221, 0.8166, 0.0013], ["Se", 0.8199, 0.816, 0.1199], ["W", 0.3215, 0.484, 0.0594], ["Se", 0.9871, 0.1494, 0.0006], ["Se", 0.9877, 0.1508, 0.1192], ["W", 0.4871, 0.8176, 0.0599], ["Se", 0.1546, 0.4845, 0.0003], ["Se", 0.1542, 0.4839, 0.1183], ["W", 0.4865, 0.3163, 0.0589], ["Se", 0.1536, 0.983, 0.0006], ["Se", 0.1543, 0.9845, 0.1197], ["W", 0.6543, 0.6503, 0.0597], ["Se", 0.3204, 0.3168, 0.9996], ["Se", 0.3212, 0.3175, 0.1188], ["W", 0.8205, 0.9829, 0.0604], ["Se", 0.4884, 0.6516, 0.0001], ["Se", 0.4879, 0.651, 0.1187], ["W", 0.6529, 0.1498, 0.0595], ["Se", 0.3209, 0.8174, 0.0003], ["Se", 0.3206, 0.8175, 0.1194], ["W", 0.8205, 0.483, 0.0593], ["Se", 0.4867, 0.1494, 0.9998], ["Se", 0.4872, 0.1511, 0.119], ["W", 0.9876, 0.8168, 0.0606], ["Se", 0.6543, 0.4838, 0.9997], ["Se", 0.6531, 0.4824, 0.1179], ["W", 0.9869, 0.3166, 0.0593], ["Se", 0.6538, 0.9835, 0.0011], ["Se", 0.6538, 0.984, 0.1195], ["O", 0.7531, 0.8485, 0.4201], ["Ge", 0.1292, 0.1738, 0.4565], ["Ge", 0.1006, 0.2268, 0.715], ["Ga", 0.6027, 0.7238, 0.3813], ["O", 0.2289, 0.6638, 0.5905], ["O", 0.0475, 0.0832, 0.4057], ["O", 0.5264, 0.9873, 0.7027], ["O", 0.2342, 0.7443, 0.3444], ["Ga", 0.5184, 0.8324, 0.285], ["O", 0.282, 0.9709, 0.61], ["Ga", 0.872, 0.0213, 0.3944], ["Ge", 0.5479, 0.6865, 0.7943], ["O", 0.5952, 0.7664, 0.8496], ["O", 0.0521, 0.3975, 0.5354], ["Ge", 0.7085, 0.3948, 0.2438], ["O", 0.2918, 0.7221, 0.709], ["Ge", 0.403, 0.9336, 0.4696], ["O", 0.3853, 0.8649, 0.7931], ["O", 0.517, 0.8683, 0.484], ["O", 0.6458, 0.5734, 0.3888], ["O", 0.0989, 0.8528, 0.7171], ["O", 0.4943, 0.4357, 0.3031], ["Ge", 0.7671, 0.1929, 0.8171], ["Ga", 0.9241, 0.5826, 0.3185], ["O", 0.598, 0.1303, 0.7922], ["Ga", 0.5695, 0.0315, 0.6372], ["Ge", 0.6311, 0.5118, 0.4481], ["Ga", 0.5295, 0.1371, 0.2981], ["Ge", 0.8033, 0.8584, 0.5926], ["O", 0.1621, 0.0442, 0.802], ["O", 0.7234, 0.4259, 0.7971], ["O", 0.3018, 0.8392, 0.4207], ["O", 0.4789, 0.6832, 0.5536], ["O", 0.7074, 0.3205, 0.4043], ["O", 0.7079, 0.32, 0.7093], ["O", 0.427, 0.17, 0.3394], ["Ge", 0.4392, 0.8348, 0.738], ["Ga", 0.3152, 0.4261, 0.2686], ["Ge", 0.4723, 0.0, 0.8327], ["O", 0.6892, 0.435, 0.6169], ["O", 0.7891, 0.532, 0.464], ["O", 0.2507, 0.2491, 0.2843], ["Ge", 0.0433, 0.5893, 0.6012], ["O", 0.8487, 0.9916, 0.3294], ["O", 0.9425, 0.1882, 0.6941], ["O", 0.6324, 0.6474, 0.4825], ["O", 0.7877, 0.0519, 0.8209], ["Ga", 0.2315, 0.6177, 0.3009], ["O", 0.7466, 0.443, 0.3058], ["O", 0.4421, 0.6098, 0.4189], ["Ga", 0.0498, 0.7424, 0.5023], ["O", 0.7931, 0.9433, 0.911], ["O", 0.2809, 0.5792, 0.4991], ["O", 0.282, 0.498, 0.3279], ["O", 0.647, 0.7191, 0.3152], ["O", 0.9308, 0.2245, 0.2646], ["O", 0.9575, 0.57, 0.3818], ["O", 0.4254, 0.501, 0.2164], ["O", 0.9668, 0.8351, 0.4882], ["Ga", 0.6665, 0.5593, 0.3213], ["O", 0.9279, 0.3581, 0.4513], ["Ga", 0.6442, 0.9692, 0.5319], ["O", 0.9627, 0.9073, 0.6164], ["O", 0.2697, 0.4283, 0.5927], ["O", 0.1584, 0.2858, 0.7719], ["O", 0.0628, 0.6228, 0.4629], ["O", 0.57, 0.7992, 0.7471], ["O", 0.5109, 0.8154, 0.3546], ["Ge", 0.6873, 0.9341, 0.8651], ["Ge", 0.8616, 0.4532, 0.4306], ["Ga", 0.8279, 0.841, 0.2948], ["O", 0.456, 0.3323, 0.8343], ["O", 0.5129, 0.1603, 0.6499], ["O", 0.764, 0.8947, 0.5341], ["O", 0.3778, 0.5674, 0.7905], ["Ga", 0.3285, 0.42, 0.7546], ["O", 0.5126, 0.0316, 0.402], ["Ga", 0.7712, 0.3532, 0.6433], ["O", 0.7109, 0.6841, 0.5895], ["O", 0.6921, 0.1572, 0.3269], ["O", 0.1077, 0.0798, 0.7033], ["O", 0.7783, 0.2586, 0.8744], ["O", 0.4698, 0.3884, 0.7412], ["Ge", 0.5753, 0.4377, 0.7914], ["O", 0.2363, 0.1239, 0.4801], ["Ge", 0.8324, 0.4201, 0.754], ["Ga", 0.7886, 0.0873, 0.2911], ["O", 0.0463, 0.5456, 0.2895], ["O", 0.9918, 0.1341, 0.4958], ["Ge", 0.1814, 0.0162, 0.7423], ["O", 0.9843, 0.6517, 0.5585], ["O", 0.6728, 0.5194, 0.2237], ["O", 0.3128, 0.2282, 0.6434], ["O", 0.8588, 0.4246, 0.2172], ["O", 0.9118, 0.8965, 0.2385], ["O", 0.259, 0.8482, 0.5126], ["O", 0.366, 0.1035, 0.7488], ["O", 0.9757, 0.5553, 0.7345], ["Ga", 0.4134, 0.2102, 0.4961], ["O", 0.3265, 0.3287, 0.383], ["Ge", 0.8704, 0.1268, 0.6379], ["Ge", 0.6841, 0.1612, 0.391], ["O", 0.6516, 0.6143, 0.7946], ["O", 0.2456, 0.385, 0.6903], ["Ga", 0.3396, 0.1576, 0.8189], ["Ga", 0.9718, 0.7958, 0.6603], ["Ga", 0.8018, 0.8084, 0.4798], ["Ga", 0.5326, 0.1574, 0.7195], ["Ge", 0.3695, 0.2808, 0.3292], ["Ga", 0.1061, 0.4562, 0.4712], ["O", 0.4366, 0.9507, 0.3035], ["O", 0.5806, 0.2268, 0.242], ["Ge", 0.947, 0.2218, 0.5359], ["Ge", 0.6793, 0.5728, 0.6369], ["O", 0.9881, 0.1793, 0.5935], ["O", 0.1646, 0.4452, 0.2358], ["O", 0.745, 0.1763, 0.6373], ["O", 0.5618, 0.976, 0.8785], ["Ge", 0.3491, 0.3949, 0.6395], ["Ge", 0.3817, 0.1482, 0.6097], ["O", 0.3697, 0.6964, 0.2584], ["Ga", 0.3173, 0.8598, 0.574], ["O", 0.3752, 0.0554, 0.8592], ["Ge", 0.2883, 0.4595, 0.3938], ["O", 0.4438, 0.2458, 0.5603], ["O", 0.6678, 0.9483, 0.255], ["Ge", 0.4035, 0.8868, 0.364], ["O", 0.07, 0.7059, 0.6488], ["Ge", 0.3069, 0.5744, 0.5612], ["O", 0.994, 0.7469, 0.8205], ["O", 0.7691, 0.1461, 0.5375], ["Ga", 0.1239, 0.6995, 0.7118], ["O", 0.8826, 0.3102, 0.778], ["O", 0.7475, 0.9519, 0.6297], ["Ga", 0.4732, 0.6705, 0.4851], ["Ga", 0.9797, 0.3916, 0.2493], ["O", 0.8023, 0.6658, 0.6804], ["O", 0.4828, 0.0943, 0.4916], ["O", 0.4902, 0.3683, 0.4642], ["Ga", 0.1434, 0.6652, 0.4027], ["O", 0.9521, 0.4335, 0.6284], ["O", 0.5078, 0.9376, 0.582], ["O", 0.1941, 0.3519, 0.4488], ["O", 0.1768, 0.5244, 0.4065], ["O", 0.5108, 0.5246, 0.6529], ["O", 0.86, 0.7005, 0.3145], ["O", 0.7865, 0.1087, 0.4151], ["H", 0.2108, 0.5101, 0.2106], ["H", 0.4479, 0.5945, 0.2173], ["H", 0.9468, 0.9923, 0.2355], ["H", 0.5766, 0.4954, 0.2228], ["H", 0.8589, 0.0352, 0.9195], ["H", 0.9013, 0.7207, 0.8138], ["H", 0.7731, 0.3403, 0.8726], ["H", 0.0389, 0.8432, 0.8259]]}, "structure_after_r2scan": {"lattice_angstrom": [[11.424, 0.0, 0.0], [-5.712, 9.894, 0.0], [0.0, 0.0, 28.012]], "sites_fractional": [["W", 0.0532, 0.5926, 0.0695], ["Se", 0.7201, 0.2583, 0.0095], ["Se", 0.7176, 0.2564, 0.1287], ["W", 0.2201, 0.9251, 0.069], ["Se", 0.8866, 0.5925, 0.0099], ["Se", 0.8866, 0.5929, 0.129], ["W", 0.055, 0.0923, 0.07], ["Se", 0.7193, 0.7576, 0.0103], ["Se", 0.72, 0.7584, 0.1299], ["W", 0.2197, 0.4244, 0.0696], ["Se", 0.8875, 0.0926, 0.0114], ["Se", 0.8865, 0.0912, 0.1294], ["W", 0.3862, 0.7589, 0.0691], ["Se", 0.053, 0.4251, 0.0102], ["Se", 0.0526, 0.4253, 0.1288], ["W", 0.3864, 0.258, 0.0692], ["Se", 0.0529, 0.9255, 0.0098], ["Se", 0.0547, 0.9252, 0.1291], ["W", 0.5537, 0.5916, 0.0699], ["Se", 0.22, 0.2585, 0.0098], ["Se", 0.2214, 0.259, 0.1296], ["W", 0.7189, 0.9237, 0.0699], ["Se", 0.3869, 0.5913, 0.01], ["Se", 0.386, 0.5928, 0.1285], ["W", 0.5528, 0.0911, 0.069], ["Se", 0.2195, 0.7582, 0.0094], ["Se", 0.2204, 0.7592, 0.129], ["W", 0.7202, 0.4248, 0.0694], ["Se", 0.3866, 0.0918, 0.0093], ["Se", 0.3867, 0.0913, 0.1288], ["W", 0.8864, 0.7591, 0.0697], ["Se", 0.5536, 0.4254, 0.0099], ["Se", 0.553, 0.4231, 0.1287], ["W", 0.8856, 0.2588, 0.0698], ["Se", 0.5535, 0.9246, 0.0097], ["Se", 0.5521, 0.9246, 0.1292], ["O", 0.7778, 0.8684, 0.4183], ["Ge", 0.1559, 0.2012, 0.4602], ["Ge", 0.1407, 0.2238, 0.7106], ["Ga", 0.6318, 0.7426, 0.3773], ["O", 0.2592, 0.6731, 0.5871], ["O", 0.0686, 0.0931, 0.4137], ["O", 0.5316, 0.9918, 0.7007], ["O", 0.2683, 0.7671, 0.3422], ["Ga", 0.5499, 0.8644, 0.2797], ["O", 0.3164, 0.9849, 0.6095], ["Ga", 0.9018, 0.0391, 0.3924], ["Ge", 0.5549, 0.6947, 0.7951], ["O", 0.5683, 0.7614, 0.8516], ["O", 0.0739, 0.4396, 0.5419], ["Ge", 0.7397, 0.414, 0.2431], ["O", 0.3142, 0.7204, 0.7046], ["Ge", 0.4345, 0.9518, 0.4689], ["O", 0.3766, 0.8813, 0.7867], ["O", 0.5502, 0.8889, 0.4837], ["O", 0.6788, 0.5944, 0.387], ["O", 0.1273, 0.8435, 0.7041], ["O", 0.5259, 0.4544, 0.3054], ["Ge", 0.7613, 0.1919, 0.8183], ["Ga", 0.9581, 0.6024, 0.3159], ["O", 0.5996, 0.1406, 0.788], ["Ga", 0.5895, 0.0366, 0.6372], ["Ge", 0.6634, 0.5311, 0.4455], ["Ga", 0.5586, 0.1609, 0.2977], ["Ge", 0.8441, 0.8725, 0.5876], ["O", 0.1612, 0.0183, 0.79], ["O", 0.7528, 0.4472, 0.7947], ["O", 0.3376, 0.858, 0.4193], ["O", 0.5181, 0.7024, 0.5508], ["O", 0.7413, 0.3398, 0.4035], ["O", 0.7276, 0.3265, 0.7091], ["O", 0.4553, 0.1881, 0.3408], ["Ge", 0.4468, 0.842, 0.7372], ["Ga", 0.3619, 0.4548, 0.2691], ["Ge", 0.4596, 0.0169, 0.8273], ["O", 0.7008, 0.4389, 0.6153], ["O", 0.8222, 0.5534, 0.4619], ["O", 0.2854, 0.2745, 0.2834], ["Ge", 0.0579, 0.5611, 0.588], ["O", 0.8814, 0.0073, 0.3279], ["O", 0.9803, 0.1964, 0.6975], ["O", 0.6638, 0.6657, 0.4802], ["O", 0.7668, 0.0438, 0.8256], ["Ga", 0.2662, 0.6426, 0.2973], ["O", 0.7807, 0.4615, 0.3057], ["O", 0.4729, 0.6316, 0.4167], ["Ga", 0.0771, 0.7586, 0.5008], ["O", 0.7443, 0.9298, 0.9185], ["O", 0.3144, 0.5948, 0.4986], ["O", 0.3218, 0.528, 0.3266], ["O", 0.679, 0.7344, 0.3131], ["O", 0.9773, 0.26, 0.2764], ["O", 0.9895, 0.5847, 0.3798], ["O", 0.4827, 0.5419, 0.2207], ["O", 0.9948, 0.8526, 0.488], ["Ga", 0.7022, 0.5788, 0.3187], ["O", 0.9592, 0.3837, 0.457], ["Ga", 0.6763, 0.9867, 0.5327], ["O", 0.0047, 0.9079, 0.6054], ["O", 0.2982, 0.4422, 0.5892], ["O", 0.2148, 0.2657, 0.7682], ["O", 0.1009, 0.6475, 0.4605], ["O", 0.5831, 0.8195, 0.7518], ["O", 0.545, 0.8368, 0.3504], ["Ge", 0.6547, 0.9293, 0.8691], ["Ge", 0.8934, 0.4724, 0.4292], ["Ga", 0.8574, 0.8561, 0.292], ["O", 0.455, 0.3583, 0.813], ["O", 0.548, 0.1774, 0.6466], ["O", 0.799, 0.9166, 0.5312], ["O", 0.3919, 0.5689, 0.782], ["Ga", 0.3742, 0.4227, 0.7518], ["O", 0.5502, 0.0486, 0.4011], ["Ga", 0.776, 0.3499, 0.6421], ["O", 0.745, 0.6977, 0.5839], ["O", 0.721, 0.1763, 0.325], ["O", 0.1279, 0.072, 0.6921], ["O", 0.7608, 0.2553, 0.8748], ["O", 0.5317, 0.429, 0.7275], ["Ge", 0.6122, 0.4646, 0.7831], ["O", 0.2633, 0.1531, 0.4845], ["Ge", 0.8555, 0.4224, 0.7532], ["Ga", 0.8272, 0.1117, 0.2908], ["O", 0.0822, 0.5721, 0.2855], ["O", 0.0306, 0.1828, 0.5021], ["Ge", 0.1957, 0.0006, 0.7312], ["O", 0.0108, 0.6572, 0.5544], ["O", 0.7137, 0.5484, 0.2284], ["O", 0.3452, 0.2437, 0.6399], ["O", 0.8843, 0.4264, 0.2174], ["O", 0.9145, 0.8978, 0.2322], ["O", 0.2898, 0.867, 0.5116], ["O", 0.378, 0.1218, 0.7387], ["O", 0.0061, 0.5418, 0.7321], ["Ga", 0.4431, 0.2307, 0.4941], ["O", 0.3477, 0.3449, 0.3826], ["Ge", 0.8998, 0.1369, 0.6418], ["Ge", 0.7179, 0.1811, 0.3887], ["O", 0.6716, 0.6366, 0.796], ["O", 0.2763, 0.3893, 0.6888], ["Ga", 0.3252, 0.1755, 0.8035], ["Ga", 0.0033, 0.7852, 0.647], ["Ga", 0.8316, 0.8268, 0.4762], ["Ga", 0.5508, 0.1664, 0.7183], ["Ge", 0.3984, 0.2995, 0.3296], ["Ga", 0.1413, 0.4866, 0.4693], ["O", 0.4681, 0.9748, 0.3021], ["O", 0.6019, 0.2504, 0.242], ["Ge", 0.9728, 0.2561, 0.5425], ["Ge", 0.7045, 0.5858, 0.6322], ["O", 0.0195, 0.2116, 0.5979], ["O", 0.2049, 0.4682, 0.2352], ["O", 0.7657, 0.1719, 0.6451], ["O", 0.5308, 0.9776, 0.8751], ["Ge", 0.3791, 0.4097, 0.6362], ["Ge", 0.4144, 0.1629, 0.6067], ["O", 0.4017, 0.7264, 0.2544], ["Ga", 0.3403, 0.8656, 0.5734], ["O", 0.3793, 0.0968, 0.8485], ["Ge", 0.3186, 0.4819, 0.3913], ["O", 0.4778, 0.2628, 0.5581], ["O", 0.7062, 0.979, 0.2527], ["Ge", 0.4386, 0.9073, 0.3623], ["O", 0.0845, 0.6789, 0.6402], ["Ge", 0.348, 0.5956, 0.5603], ["O", 0.9684, 0.7375, 0.8038], ["O", 0.7941, 0.1662, 0.5424], ["Ga", 0.1411, 0.6832, 0.7023], ["O", 0.8881, 0.3042, 0.7811], ["O", 0.7947, 0.9615, 0.6289], ["Ga", 0.5068, 0.6908, 0.4821], ["Ga", 0.0186, 0.4123, 0.2473], ["O", 0.8341, 0.676, 0.6736], ["O", 0.5112, 0.1145, 0.4886], ["O", 0.5216, 0.389, 0.4622], ["Ga", 0.1759, 0.6884, 0.3994], ["O", 0.9499, 0.418, 0.6219], ["O", 0.5353, 0.9467, 0.5813], ["O", 0.2213, 0.3762, 0.4479], ["O", 0.2074, 0.5465, 0.4045], ["O", 0.5368, 0.5507, 0.6445], ["O", 0.8991, 0.7242, 0.314], ["O", 0.8323, 0.1426, 0.4117], ["H", 0.2482, 0.5302, 0.209], ["H", 0.4645, 0.6144, 0.2132], ["H", 0.8755, 0.9464, 0.2172], ["H", 0.6189, 0.5284, 0.2221], ["H", 0.7995, 0.0177, 0.9333], ["H", 0.8774, 0.7196, 0.8089], ["H", 0.7693, 0.3437, 0.8736], ["H", 0.0264, 0.8323, 0.811]]}, "definitions": "The barrier for holes is the channel's valence edge less the insulator's, and that for electrons is the insulator's conduction edge less the channel's. By our own rule, the glass's valence edge passes over one filled level for every 20 anions, which in oxides usually puts it 0.2 to 0.7 eV under the highest, and with nitrogen can put it further. Its conduction edge passes over up to as many empty levels that are spread over fewer than ten atoms.", "run_times": ["r²SCAN and HSE06 on the channel in our DFT code, 2 runs (3 to 12 atoms): 24 to 45 s each on 16 vCPUs (AMD EPYC, Intel Xeon).", "melt, quench and vibrations of the glass with PET-MAD, 6 runs (121 atoms): 2,580 to 3,208 s each on 4 vCPUs (AMD EPYC).", "r²SCAN relaxation of the glass in our DFT code, 6 runs (121 atoms): 182 to 1,149 s each on 16 vCPUs (AMD EPYC, Intel Xeon).", "levels of the glass in our DFT code, once with HSE06 and twice with dielectric-dependent PBE0, 6 runs (121 atoms): 630 to 1,525 s each on 16 vCPUs (AMD EPYC, Intel Xeon).", "melt and quench of the film with PET-MAD, 16 runs (155 atoms): 2,557 to 3,363 s each on 4 vCPUs (AMD EPYC).", "relaxation of the sheet on the film with PET-MAD and D3, 16 runs (191 atoms): 334 to 988 s each on 4 vCPUs (AMD EPYC).", "r²SCAN+rVV10 relaxation of the stack in our DFT code, 16 runs (191 atoms): 135 to 217 s each on 16 vCPUs (AMD EPYC, Intel Xeon)."]}